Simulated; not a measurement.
{"formula": "CaSc2S4", "space_group": "Pnma", "property": "point defect", "of": {"defect": "Sc vacancy", "site": ["Sc", "4c", 0.0574, 0.25, 0.3879]}, "method": {"name": "HSE06 supercell at one k-point, with the atoms held where r²SCAN left them after a search in PBEsol, and corrected for its size", "program": "VASP 6.6.1, with our DFT code for the band gap and the permittivities, and pydefect 0.10.1 for the correction"}, "notes": ["VASP then ran HSE06 on six of the defect's structures and on the perfect cell, with the atoms held. Those are the states that were stable in r²SCAN or might become so, and the hybrid hasn't tested any other charge. The valence-band top is the perfect cell's highest level, moved by r²SCAN's step from its k-point to the true top, and the gap of 2.3 eV is HSE06's by our DFT code.", "At a charge of −1 or above, the vacancy's holes can bond the anions around it in many ways. So further starting structures brought those anions together, or moved one towards the empty site. The most promising new structures, if any, were also relaxed in r²SCAN, and count where it finds them clearly lower. A still lower one isn't ruled out.", "Only the nearest neighbours are listed, so longer bonds may be left out.", "The remaining notes are on the crystal's structure and ground state.", "The gap in r²SCAN is typically 20 to 30% too narrow, by our tests."], "caution": "Some of these results are doubtful; see the notes after them.", "values": {"host_band_gap_eV": 2.27, "stable_charges": [1, -1, -3], "further_charges_may_be_stable": true, "transition_levels": [{"charges": "+1/-1", "above_valence_band_eV": 0.69, "below_conduction_band_eV": 1.57}, {"charges": "-1/-3", "above_valence_band_eV": 1.09, "below_conduction_band_eV": 1.18}]}, "structure": {"cell": {"a": 11.541, "b": 3.735, "c": 13.491}, "sites": [["Ca", "4c", 0.2399, 0.25, 0.1668], ["Sc", "4c", 0.0574, 0.25, 0.3879], ["Sc", "4c", 0.0857, 0.25, 0.9033], ["S", "4c", 0.0916, 0.25, 0.5748], ["S", "4c", 0.298, 0.25, 0.831], ["S", "4c", 0.3747, 0.25, 0.533], ["S", "4c", 0.4668, 0.25, 0.285]], "relaxed_in": "r²SCAN", "starting_structure": "a measured one from the Crystallography Open Database"}, "ground_state": {"method": "r²SCAN", "program": "our DFT code", "energy_above_hull_meV_per_atom": 0, "magnetic_order": "none"}, "notes_on_the_results": {"notes": ["Charges from +1 to −3 were calculated, in a supercell of 84 atoms whose images lie 11.2 Å apart. There, at one mean-value k-point, away from Γ, VASP relaxed 34 defect structures with PBEsol, and then, with r²SCAN, the best at each charge that the defect held. A relaxation stops, often at its first step in the second functional, once it is predicted to gain under 4 meV more in the first or 8 meV in the second, and that gain is counted. One that runs out of steps may have up to 50 meV left. The size correction (after Kumagai and Oba) uses a static permittivity of 17.9 to 20.0 by axis. Of two sites it is on the one that is lowest at a charge of −3, by 0.50 eV in PBEsol. Its other charges were started only there, and on another site its levels may differ.", "As the Fermi level rises through the gap, the defect's charge goes from +1 to −1, then −3. (+1/−1) lies 0.69 eV above the valence-band top and 1.57 eV below the conduction-band bottom. It takes more than one electron at once (negative U), and there the charge 0 lies 0.67 eV higher. (−1/−3) lies 1.09 eV above the valence-band top and 1.18 eV below the conduction-band bottom. It takes more than one electron at once (negative U), and there the charge −2 lies 0.38 eV higher.", "Counting from the valence-band top, the study from r²SCAN's energies, in the same gap, has (+1/−1) at 0.61 eV; (−1/−3) at 0.96 eV.", "At a charge of −3, its 6 nearest S (at first 2.55 to 2.62 Å away) move about 0.1 Å outwards. At a charge of −1, its 6 nearest S (at first 2.55 to 2.62 Å away) move by up to 0.2 Å outwards and 0.6 Å inwards, and two S have formed a bond of 2.09 Å. At a charge of +1, one S atom nearby moves 2.2 Å, into the empty site, and then has 2 S at 2.11 Å.", "The study in r²SCAN has these doubts, which the hybrid hasn't tested. With the Fermi level at the conduction-band bottom, Ca on Sc's site and a distant vacancy of Ca together cost 0.8 eV less, so there this vacancy may turn into such a pair."], "on_the_method": {"known_error": "This sort of defect wasn't checked systematically, but donors' levels deeper than 0.1 eV were 0.3 eV from measured ones on average, and anion vacancies' 0.5 eV."}}, "run_times": {"this_property": ["Our DFT code, r²SCAN single point (28 atoms, 20 k-points): 19 s on 4 vCPUs (Intel Xeon 6975P-C).", "Our DFT code, HSE06 single point with band energies (28 atoms, 24 k-points, bands at 2 k-points): 3.5 min on 32 vCPUs (AMD EPYC).", "Our DFT code, r²SCAN single point with band energies (28 atoms, 48 k-points, bands at 4 k-points): 11 s on 16 vCPUs (AMD EPYC).", "Our DFT code, r²SCAN DFPT Γ-point phonons, permittivity and Born charges with their ground state (28 atoms, 24 k-points, further k-points of its own for the field's response): 3.0 min on 16 vCPUs (AMD EPYC).", "pydefect, finite-size charge corrections, 49 runs: 2 to 5 s each on 4 vCPUs, summing to 2.0 min.", "Its runs, timed or not, include those on the perfect crystal, and the semilocal search for the defect's structures."]}}